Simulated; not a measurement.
{"formula": "Y2Mo4Al3C3", "space_group": "C2/c", "property": "plasma frequency and Fermi velocity", "method": {"name": "r²SCAN", "program": "The DFT code and BoltzTraP2 26.3.1", "known_error": "In our tests on 28 metals, its plasma frequencies missed the measured ones by 13% in the median and were mostly too high, most of all in the magnets Fe and FeSn, at 1.7 and 2.6 times the measured."}, "notes": ["BoltzTraP2 interpolated the bands from 3634 irreducible k-points. The sums over the Fermi surface are at 300 K, without spin–orbit coupling. The plasma frequency is Drude's, unscreened. All electrons are taken to have one mean free path λ, which isn't calculated. Correlations that make electrons heavier are left out."], "values": {"plasma_frequency_eV": 2.01, "rms_fermi_velocity_1e5_m_per_s": 2.03, "resistivity_times_mean_free_path_1e-16_ohm_m2": 26.5, "lowest_plasma_frequency_eV": 1.78, "highest_plasma_frequency_eV": 2.25, "resistivity_times_mean_free_path_along_best_axis_1e-16_ohm_m2": 21.9, "resistivity_times_mean_free_path_along_worst_axis_1e-16_ohm_m2": 33.4}, "structure": {"cell": {"a": 9.537, "b": 5.516, "c": 14.119, "beta": 103.64}, "sites": [["Y", "8f", 0.0388, 0.0807, 0.8817], ["Mo", "8f", 0.1098, 0.4031, 0.0762], ["Mo", "8f", 0.2298, 0.4238, 0.4237], ["Al", "4e", 0, 0.419, 0.25], ["Al", "8f", 0.2483, 0.1603, 0.2518], ["C", "4c", 0.25, 0.25, 0], ["C", "8f", 0.0875, 0.2619, 0.5]], "relaxed_in": "r²SCAN", "starting_structure": "a calculated one from the Open Quantum Materials Database"}, "ground_state": {"method": "r²SCAN", "program": "dft", "energy_above_hull_meV_per_atom": 0, "magnetic_order": "none"}, "notes_on_the_results": {"notes": ["The plasma frequency is 2.25 eV normal to the ab plane, 1.98 along b and 1.78 along a, with a root mean square of 2.01. On their own k-mesh, these sums have 0.57 states per eV and atom at the Fermi level.", "The resistivity times λ is 21.9 × 10⁻¹⁶ Ω m² normal to the ab plane, 26.6 along b and 33.4 along a, with a harmonic mean of 26.5."]}, "run_times": {"this_property": ["r²SCAN single point with band energies, 13 runs (24 atoms, 144 k-points): from 19 s (bands at 64 k-points) to 79 s (bands at 909 k-points) on 16 vCPUs (AMD EPYC), summing to 11 min.", "BoltzTraP2, band interpolation and Boltzmann transport, 4 runs (24 atoms, 10 bands): from 2 s (64 irreducible k-points) to 8 s (1,214 irreducible k-points) on 4 vCPUs (AMD EPYC), summing to 16 s.", "BoltzTraP2, band interpolation and Boltzmann transport (24 atoms, 10 bands, 3,634 irreducible k-points): 30 s on 32 vCPUs (Intel Xeon).", "Together these used 3.3 vCPU-hours."]}}